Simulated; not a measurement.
{"formula": "Ca4Al2(CO3)(OH)12·5H2O", "space_group": "P1", "property": "relaxed structure and formation energy", "method": {"name": "r²SCAN+rVV10", "program": "dft", "known_error": "On molecular and organic crystals with hydrogen in our tests, none with a Hubbard U, it put 14 formation energies 0.1 eV per atom below their measured enthalpies, and made volumes 5% too small, on average. Its competing phases and elements may have used any of our builds. Put on one zero, their energies agreed within 0.13 meV per atom in nine of ten, but about one magnetic run in fifty ended in another state."}, "notes": ["The hull is built from a list of measured and predicted phases of these elements, in the same method. Most of those were relaxed by a learned potential and then loosely by DFT, which in a few left the potential's cell as it was.", "The formation energy leaves out zero-point energy, which matters with so much hydrogen.", "A label such as Ca1 counts that element's sites, in the structure's order.", "Our list of phases has no other structure of this formula, so none was compared.", "The gap in r²SCAN+rVV10 is typically 20 to 30% too narrow, by our tests."], "structure": {"cell": {"a": 5.716, "b": 8.35, "c": 9.65, "alpha": 65.93, "beta": 82.24, "gamma": 81.07}, "sites": [["Ca", "1a", 0, 0, 0], ["Ca", "1a", 0.0386, 0.239, 0.611], ["Ca", "1a", 0.5039, 0.5049, 0.4966], ["Ca", "1a", 0.5454, 0.7385, 0.1036], ["Al", "1a", 0.0262, 0.6182, 0.3017], ["Al", "1a", 0.5173, 0.1233, 0.8056], ["H", "1a", -0.0051, 0.5984, 0.8359], ["H", "1a", 0.0025, 0.6216, 0.5596], ["H", "1a", 0.0545, 0.6339, 0.0329], ["H", "1a", 0.0825, 0.2534, 0.121], ["H", "1a", 0.1911, 0.3427, 0.8411], ["H", "1a", 0.2098, 0.878, 0.2984], ["H", "1a", 0.2428, 0.1244, 0.3372], ["H", "1a", 0.2581, 0.6175, 0.7777], ["H", "1a", 0.312, 0.8334, 0.5721], ["H", "1a", 0.3459, 0.3963, 0.2669], ["H", "1a", 0.361, 0.8599, 0.8031], ["H", "1a", 0.4692, 0.4863, 0.9784], ["H", "1a", 0.5092, 0.1275, 0.2949], ["H", "1a", 0.5431, 0.1322, 0.5371], ["H", "1a", 0.4864, 0.1034, 0.0769], ["H", "1a", 0.5804, 0.7617, 0.6176], ["H", "1a", 0.6811, 0.3903, 0.8], ["H", "1a", 0.7212, 0.4089, 0.0355], ["H", "1a", 0.7095, 0.8374, 0.3437], ["H", "1a", 0.8377, 0.9098, 0.7586], ["H", "1a", 0.849, 0.3566, 0.308], ["H", "1a", 0.8803, 0.147, 0.2315], ["C", "1a", 0.9028, 0.945, 0.5038], ["O", "1a", 0.0891, 0.5498, 0.508], ["O", "1a", 0.1004, 0.006, 0.4983], ["O", "1a", 0.1538, 0.5522, 0.8683], ["O", "1a", 0.1774, 0.8315, 0.2277], ["O", "1a", 0.2075, 0.2311, 0.83], ["O", "1a", 0.3368, 0.5085, 0.2762], ["O", "1a", 0.3587, 0.1808, 0.2499], ["O", "1a", 0.3689, 0.9094, 0.8763], ["O", "1a", 0.4209, 0.7248, 0.6188], ["O", "1a", 0.4538, 0.1919, 0.5977], ["O", "1a", 0.5838, 0.053, 0.0117], ["O", "1a", 0.6257, 0.5186, 0.9755], ["O", "1a", 0.6662, 0.3372, 0.7303], ["O", "1a", 0.7158, 0.733, 0.3225], ["O", "1a", 0.7636, 0.0273, 0.3957], ["O", "1a", 0.8265, 0.0106, 0.7854], ["O", "1a", 0.8462, 0.8053, 0.6168], ["O", "1a", 0.8751, 0.4059, 0.378], ["O", "1a", 0.9253, 0.2227, 0.1223], ["O", "1a", 0.9588, 0.687, 0.0968]], "relaxed_in": "r²SCAN+rVV10", "before_relaxation": {"source": "a measured one from the Crystallography Open Database", "space_group": "P1", "cell": {"a": 5.775, "b": 8.469, "c": 9.923, "alpha": 64.77, "beta": 82.75, "gamma": 81.43}, "sites": [["Ca", "1a", 0, 0, 0], ["Ca", "1a", 0.0372, 0.2402, 0.6145], ["Ca", "1a", 0.5028, 0.507, 0.4976], ["Ca", "1a", 0.5416, 0.739, 0.1099], ["Al", "1a", 0.023, 0.619, 0.3046], ["Al", "1a", 0.5159, 0.1249, 0.8082], ["H", "1a", 0.001, 0.6018, 0.8238], ["H", "1a", 0.027, 0.5868, 0.5818], ["H", "1a", 0.048, 0.6238, 0.0597], ["H", "1a", 0.072, 0.2458, 0.1218], ["H", "1a", 0.196, 0.3428, 0.8238], ["H", "1a", 0.204, 0.8598, 0.2968], ["H", "1a", 0.256, 0.1148, 0.3368], ["H", "1a", 0.264, 0.6068, 0.7928], ["H", "1a", 0.331, 0.8238, 0.5728], ["H", "1a", 0.332, 0.4258, 0.2468], ["H", "1a", 0.37, 0.8438, 0.8308], ["H", "1a", 0.453, 0.4718, 0.9998], ["H", "1a", 0.513, 0.1088, 0.3007], ["H", "1a", 0.525, 0.1178, 0.5728], ["H", "1a", 0.527, 0.0868, 0.0867], ["H", "1a", 0.566, 0.7618, 0.6178], ["H", "1a", 0.687, 0.3648, 0.8078], ["H", "1a", 0.699, 0.4168, 0.0407], ["H", "1a", 0.713, 0.8368, 0.3268], ["H", "1a", 0.821, 0.9328, 0.7498], ["H", "1a", 0.865, 0.3378, 0.3368], ["H", "1a", 0.895, 0.1528, 0.2187], ["C", "1a", 0.9082, 0.9522, 0.5064], ["O", "1a", 0.0908, 0.5524, 0.5072], ["O", "1a", 0.0997, 0.014, 0.5084], ["O", "1a", 0.1451, 0.5621, 0.8644], ["O", "1a", 0.1767, 0.83, 0.2263], ["O", "1a", 0.2092, 0.2317, 0.831], ["O", "1a", 0.3294, 0.5098, 0.2838], ["O", "1a", 0.3666, 0.175, 0.2579], ["O", "1a", 0.3682, 0.9113, 0.8832], ["O", "1a", 0.4314, 0.7243, 0.6136], ["O", "1a", 0.4501, 0.1931, 0.606], ["O", "1a", 0.587, 0.0535, 0.011], ["O", "1a", 0.6117, 0.5206, 0.9914], ["O", "1a", 0.6646, 0.3374, 0.7306], ["O", "1a", 0.7183, 0.7338, 0.3232], ["O", "1a", 0.7795, 0.0314, 0.3952], ["O", "1a", 0.8215, 0.0133, 0.7905], ["O", "1a", 0.8478, 0.8117, 0.6165], ["O", "1a", 0.8704, 0.4084, 0.3855], ["O", "1a", 0.9342, 0.2189, 0.119], ["O", "1a", 0.9531, 0.6864, 0.1045]]}}, "values": {"formation_energy_eV_per_atom": -1.766, "energy_above_hull_meV_per_atom": 0, "cohesive_energy_eV_per_atom": 4.47, "band_gap_eV": 5.17, "gap_is_direct": false, "least_direct_gap_eV": 5.2, "density_g_per_cm3": 2.28, "volume_Å3_per_atom": 8.45, "magnetic_order": "none", "dimensions_of_bonding": 2, "is_polar": true, "nearest_neighbours_Å": {"H–O": 0.96, "C–O": 1.28, "Al–O": 1.89, "Ca–O": 2.33}, "neighbours": {"Ca1, Ca2, Ca3 and Ca4": "7 O at 2.33 to 2.56 Å", "Al1 and Al2": "6 O at 1.89 to 1.92 Å [AlO₆ octahedron, angles 84 to 95°]", "H1, H11, H17 and H21": "1 O at 0.96 to 0.97 Å, facing 1 O at 2.29 to 2.43 Å (O–H···O 134 to 169°)", "H2, H3, H5, H10, H13, H18, H19 and H20": "1 O at 0.97 to 0.98 Å, facing 1 O at 1.76 to 1.96 Å (O–H···O 153 to 179°)", "H4, H12, H14 and H15": "1 O at 0.96 to 0.97 Å, facing 1 O at 2.01 to 2.10 Å (O–H···O 141 to 173°)", "H6": "1 O at 0.96 Å, facing 1 O at 2.53 Å (O–H···O 155°)", "H7, H8, H9, H16 and H22": "1 O at 0.99 to 1.00 Å, facing 1 O at 1.61 to 1.70 Å (O–H···O 168 to 176°)", "C": "3 O (1 at 1.28, 1 at 1.29 and 1 at 1.30 Å)", "O1, O4, O5, O6, O8, O10, O11, O13, O14, O16, O18 and O20": "1 H at 0.96 to 0.97 Å, 1 Al at 1.89 to 1.92 Å and 2 Ca at 2.33 to 2.47 Å", "O2": "1 C at 1.30 Å and 1 Ca at 2.55 Å", "O3 and O7": "2 H at 0.97 to 1.00 Å (101 to 103° apart)", "O9, O12 and O19": "2 H at 0.97 to 1.00 Å (106 to 108° apart) and 1 Ca at 2.52 to 2.56 Å", "O15 and O17": "1 C at 1.28 to 1.29 Å"}, "shortest_distances_of_other_pairs_Å": {"Ca–Al": 3.32, "Ca–Ca": 3.43}, "lowest_mixture_of_other_formulas": [{"formula": "CaCO3·6H2O", "space_group": "C2/c", "share_of_atoms": 0.391, "formation_energy_eV_per_atom": -1.38, "structure_is_from": "the Materials Project"}, {"formula": "Ca(OH)2", "space_group": "P-3m1", "share_of_atoms": 0.306, "formation_energy_eV_per_atom": -2.052, "structure_is_from": "the Materials Project"}, {"formula": "Al(OH)3", "space_group": "P2_12_12_1", "share_of_atoms": 0.286, "formation_energy_eV_per_atom": -1.926, "structure_is_from": "the Materials Project"}, {"formula": "CaCO3", "space_group": "Pnma", "share_of_atoms": 0.017, "formation_energy_eV_per_atom": -2.484, "structure_is_from": "the Materials Project"}], "energy_above_that_mixture_meV_per_atom": -6}, "measured": ["Measured at an unlisted temperature: a = 5.775 Å, b = 8.469 Å, c = 9.923 Å, α = 64.77°, β = 82.75° and γ = 81.43° (Acta Crystallographica C 54, 1214, 1998; COD 1000459). The relaxed volume is 4.4% smaller. In the measured cell, the relaxed fractional coordinates put every atom but H within 0.15 Å of its measured place, and every H within 0.31 Å. A measured place of H is often rough, above all where it was found with X-rays, which hardly see H and put it too near the atom that it is bonded to.", "Measured: density 2.17 g/cm³ (monocarboaluminate).", "Measured: formation enthalpy -8250 kJ/mol for Ca4Al2(CO3)(OH)12(H2O)5 (298 K).", "Measured: volume 8.84 Å³/atom (diffraction)."], "notes_on_the_results": {"notes": ["DFT reaches this structure both by itself and after a learned potential has taken the relaxation's first steps. No distortion of lower symmetry was looked for, except any that an order of spins or orbitals brings, so the crystal may be unstable against one.", "Through their 7 O, Ca1, Ca3 and Ca4 each share edges with 3 Ca and 3 Al. Through its 7 O, Ca2 shares edges with 3 Ca and 3 Al, and a corner with 1 C. Through its 6 O, each Al shares edges with 6 Ca. Through its 3 O, C shares a corner with 1 Ca.", "The strongest bonds, judged by their lengths, form layers and separate H₂O groups, and the shortest contact between those is H–O at 1.61 Å. That joins two of one kind of part, and not parts of different kinds. Between atoms other than H it is O–O at 2.60 Å.", "The formation energy is relative to fcc Ca, fcc Al, H₂ molecules, graphite and O₂ molecules.", "The Al(OH)₃ in the mixture lies 12 meV per atom below a measured form, which is in space group P2_1/c (COD 1200016).", "The relaxed crystal is itself among the listed phases, one from the Materials Project, and the Materials Project or the COD lists a sample in its space group.", "No moments survive from a start with parallel spins.", "The band gap is indirect, from the zone-boundary point k = (0.5, 0.5, 0.5) to Γ. The least direct gap lies at Γ. Here k is in the reciprocal axes of the conventional cell."]}, "run_times": {"relaxation_and_ground_state": ["The learned potential PET-MAD, first guess at the structure, which DFT may not use (49 atoms): 24 s on 4 vCPUs (Intel Xeon).", "r²SCAN+rVV10 single point, 2 runs (49 atoms, 24 k-points, spin-polarised): 17 to 20 s each on 16 vCPUs (AMD EPYC).", "r²SCAN+rVV10 relaxation, 3 runs (49 atoms): from 18 s (18 k-points, 7 steps) to 32 s (96 k-points, 2 steps) on 16 vCPUs (AMD EPYC), summing to 78 s.", "r²SCAN+rVV10 single point with band energies, 2 runs (49 atoms, 24 k-points): 22 s (bands at 29 k-points) and 48 s (bands at 116 k-points) on 16 vCPUs (AMD EPYC).", "Together these used 51 vCPU-minutes."]}}